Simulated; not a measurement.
{"material": "amorphous Hf₀.₇Sr₀.₃O₁.₇ on SiGe", "family": "amorphous insulators on silicon, germanium and other cubic channels", "design": {"channel": "SiGe", "host": "Hf", "guest": "Sr", "share": 0.3, "nitrogen": 0}, "what": "one periodic stack of amorphous Hf₀.₇Sr₀.₃O₁.₇ and SiGe(001), with two interfaces", "formula": "Hf30Sr13Ge44O89Si44", "method": "A stack is periodic, with two abrupt interfaces on SiGe(001), and has no native oxide, interlayer, hydrogen or fixed charge. The insulator has just enough extra anions to take the electrons of the faces' cut bonds. The channel is an unstrained, ordered cell of eight atoms, and not a random alloy. The insulator was melted and quenched between the faces by the learned potential PET-MAD, with every mass set to 25 u, under restraints that keep the channel whole, its back bonds free of anions, the anions apart and the film unpolarised. Then r²SCAN relaxed it for up to about eight steps at one k-point, with the channel's inner planes held, and lined up the two sides by the potentials at their atoms. The insulator's edges are medians over 6 cells of the glass alone, which PET-MAD quenched and r²SCAN relaxed. They are from PBE0 with 1/ε∞ of exact exchange, in one snapshot of PET-MAD's zero-point and 300 K vibrations. The channel's edges are HSE06's at r²SCAN's lattice, with the valence edge raised as spin–orbit coupling raises r²SCAN's. The code is our DFT code, but for the channel's lattice and spin–orbit shift and the glass's ε∞, which are VASP's.", "check_against_measurements": {"summary": "This method failed its check, against internal photoemission from one group on 12 channels and photoemission from seven groups on silicon. Between channels, a change in the insulator's conduction edge over the channel's valence edge was 0.68 eV off (root mean square), where 0.5 was allowed and predicting no change gives 0.70. A change of insulator was 0.69 eV off for electrons, against 0.64, and 0.87 for holes, against 0.92. Without silica, both were about twice as far off as predicting no change. Against internal photoemission, the conduction edges of insulators other than silica lay 0.5 eV too low on silicon, on average, and 0.5 eV too high on germanium. Barriers for holes were 0.7 eV too high on average, and Al₂O₃'s and HfO₂'s on silicon 0.9 to 2.3 eV too high. Nine of the alloy channels weren't compared, SiGe among them. The channel's gap, which the barrier for electrons subtracts, is unchecked, as are the density, the permittivity and the bonds.", "properties": {}}, "caveats": ["The potential feels no long-range field, and it sets where the ions near the interface end up, and so the interface's dipole. Melting eight pairs again in r²SCAN moved their mean barriers by up to 0.7 eV, and the standard errors leave that out.", "A stack has a gap if r²SCAN gives it over 0.3 eV at its one k-point. The others are averaged in, and the mean is unsound if they are the majority.", "By our own rule, a cell is partly crystallised if its cations' strongest Bragg peak is over half a perfect crystal's. Glassy ones have 0.15 to 0.4 of it, and some lie between.", "The hybrid's gaps of these glasses can miss those of real films by about 2 eV either way. Silica's is 9.9 eV against a measured 8.9 (Afanas'ev and Stesmans, 2000)."], "this_stack": {"electron_barrier_ev": 2.194, "hole_barrier_ev": 2.994, "r2scan_gap_at_one_k_point_ev": 0.816}, "mean_of_all_stacks": {"electron_barrier_ev": 2.19, "hole_barrier_ev": 2.999, "percent_with_a_gap": 90.0}, "partly_crystallised": false, "strongest_bragg_peak_of_the_cations": 0.247, "mean_atom_of_the_channel_faces": {"bonds_to_insulator_anions": 2.125, "bonds_to_insulator_cations": 0.0, "bonds_along_the_face": 0.0, "share_with_under_four_bonds": 0.0}, "largest_force_left_ev_angstrom": 0.131, "quench_ps": 13.8, "structure_from_learned_potential": {"lattice_angstrom": [[11.106, 0.0, 0.0], [0.0, 11.106, 0.0], [0.0, 0.0, 31.522]], "sites_fractional": [["Si", 0.0308, 0.0173, 0.443], ["Ge", 0.2463, 0.2401, 0.4388], ["Si", 0.0139, 0.5259, 0.4402], ["Ge", 0.2278, 0.735, 0.4381], ["Si", 0.5465, 0.9712, 0.4666], ["Ge", 0.7264, 0.2022, 0.4435], ["Si", 0.5472, 0.5107, 0.441], ["Ge", 0.7525, 0.7552, 0.4337], ["Si", 0.1184, 0.3777, 0.3973], ["Ge", 0.399, 0.1134, 0.4008], ["Si", 0.1257, 0.8827, 0.3947], ["Ge", 0.3832, 0.6131, 0.401], ["Si", 0.6261, 0.3603, 0.3972], ["Ge", 0.8856, 0.1162, 0.3981], ["Si", 0.6085, 0.8879, 0.3989], ["Ge", 0.8852, 0.6261, 0.3926], ["Si", 0.0003, 0.2512, 0.3531], ["Ge", 0.2561, 0.0087, 0.3531], ["Si", 0.0067, 0.7556, 0.3511], ["Ge", 0.2475, 0.4987, 0.3537], ["Si", 0.4983, 0.248, 0.3523], ["Ge", 0.745, 0.0014, 0.354], ["Si", 0.4999, 0.7488, 0.3549], ["Ge", 0.7475, 0.4965, 0.353], ["Si", 0.1223, 0.125, 0.3083], ["Ge", 0.3778, 0.375, 0.3083], ["Si", 0.1223, 0.625, 0.3083], ["Ge", 0.3778, 0.875, 0.3083], ["Si", 0.6223, 0.125, 0.3083], ["Ge", 0.8778, 0.375, 0.3083], ["Si", 0.6223, 0.625, 0.3083], ["Ge", 0.8778, 0.875, 0.3083], ["Si", 0.0027, 0.0, 0.2642], ["Ge", 0.2472, 0.25, 0.2642], ["Si", 0.0027, 0.5, 0.2642], ["Ge", 0.2472, 0.75, 0.2642], ["Si", 0.5027, 0.0, 0.2642], ["Ge", 0.7472, 0.25, 0.2642], ["Si", 0.5027, 0.5, 0.2642], ["Ge", 0.7472, 0.75, 0.2642], ["Si", 0.1223, 0.375, 0.2202], ["Ge", 0.3778, 0.125, 0.2202], ["Si", 0.1223, 0.875, 0.2202], ["Ge", 0.3778, 0.625, 0.2202], ["Si", 0.6223, 0.375, 0.2202], ["Ge", 0.8778, 0.125, 0.2202], ["Si", 0.6223, 0.875, 0.2202], ["Ge", 0.8778, 0.625, 0.2202], ["Si", 0.0027, 0.25, 0.1762], ["Ge", 0.2472, 0.0, 0.1762], ["Si", 0.0027, 0.75, 0.1762], ["Ge", 0.2472, 0.5, 0.1762], ["Si", 0.5027, 0.25, 0.1762], ["Ge", 0.7472, 0.0, 0.1762], ["Si", 0.5027, 0.75, 0.1762], ["Ge", 0.7472, 0.5, 0.1762], ["Si", 0.1223, 0.125, 0.1321], ["Ge", 0.3778, 0.375, 0.1321], ["Si", 0.1223, 0.625, 0.1321], ["Ge", 0.3778, 0.875, 0.1321], ["Si", 0.6223, 0.125, 0.1321], ["Ge", 0.8778, 0.375, 0.1321], ["Si", 0.6223, 0.625, 0.1321], ["Ge", 0.8778, 0.875, 0.1321], ["Si", 0.0069, 0.9942, 0.0868], ["Ge", 0.2502, 0.2504, 0.0863], ["Si", 0.9984, 0.5081, 0.0891], ["Ge", 0.2417, 0.7519, 0.0862], ["Si", 0.495, 0.0105, 0.0889], ["Ge", 0.7455, 0.248, 0.0896], ["Si", 0.5025, 0.4995, 0.0853], ["Ge", 0.7472, 0.7485, 0.0866], ["Si", 0.1232, 0.3866, 0.0474], ["Ge", 0.3801, 0.1303, 0.0386], ["Si", 0.1119, 0.8655, 0.0379], ["Ge", 0.3754, 0.6297, 0.0414], ["Si", 0.6211, 0.3633, 0.0428], ["Ge", 0.8764, 0.1222, 0.0474], ["Si", 0.6148, 0.885, 0.0485], ["Ge", 0.8885, 0.6352, 0.0406], ["Si", 0.9946, 0.2605, 0.0105], ["Ge", 0.265, 0.9795, 0.996], ["Si", 0.0034, 0.7452, 0.9785], ["Ge", 0.2231, 0.5246, 0.9963], ["Si", 0.524, 0.2344, 0.9926], ["Ge", 0.7291, 0.0176, 0.0022], ["Si", 0.4822, 0.782, 0.0042], ["Ge", 0.7822, 0.461, 0.0052], ["O", 0.3909, 0.2525, 0.6105], ["O", 0.526, 0.6013, 0.7245], ["O", 0.9506, 0.9132, 0.5749], ["O", 0.9863, 0.7279, 0.6862], ["Hf", 0.36, 0.1486, 0.8373], ["O", 0.6267, 0.6385, 0.4476], ["O", 0.2344, 0.0184, 0.9423], ["O", 0.8581, 0.3856, 0.5688], ["O", 0.4155, 0.372, 0.6824], ["O", 0.7804, 0.722, 0.6239], ["O", 0.8719, 0.6298, 0.7659], ["Sr", 0.518, 0.2749, 0.7396], ["Hf", 0.6918, 0.5789, 0.7523], ["O", 0.2704, 0.2154, 0.892], ["Hf", 0.0236, 0.1445, 0.6972], ["O", 0.2511, 0.7956, 0.4899], ["Hf", 0.384, 0.6879, 0.6029], ["Sr", 0.0372, 0.2957, 0.5037], ["O", 0.3408, 0.4251, 0.7599], ["Hf", 0.3619, 0.3681, 0.9027], ["O", 0.9606, 0.4665, 0.6406], ["Hf", 0.82, 0.2658, 0.7593], ["O", 0.118, 0.4607, 0.7893], ["O", 0.8651, 0.3033, 0.8198], ["Hf", 0.695, 0.0023, 0.8108], ["O", 0.4742, 0.3082, 0.9526], ["O", 0.3516, 0.1889, 0.7778], ["O", 0.9431, 0.48, 0.4811], ["O", 0.5648, 0.4726, 0.4916], ["O", 0.7102, 0.751, 0.7261], ["O", 0.7808, 0.7673, 0.4898], ["O", 0.4091, 0.8744, 0.7477], ["O", 0.9847, 0.1682, 0.5618], ["O", 0.2522, 0.4547, 0.9471], ["O", 0.0387, 0.3029, 0.895], ["O", 0.9933, 0.6615, 0.5935], ["O", 0.7238, 0.4038, 0.7391], ["Hf", 0.0257, 0.3595, 0.8354], ["Sr", 0.9949, 0.7528, 0.5184], ["O", 0.6152, 0.123, 0.9773], ["O", 0.069, 0.0094, 0.7301], ["Hf", 0.7116, 0.396, 0.5314], ["O", 0.6808, 0.1715, 0.7851], ["O", 0.9595, 0.8022, 0.8569], ["Hf", 0.7374, 0.0749, 0.6639], ["O", 0.7727, 0.9469, 0.9544], ["O", 0.4229, 0.6849, 0.8094], ["O", 0.1208, 0.1307, 0.4551], ["O", 0.1079, 0.6332, 0.4561], ["Hf", 0.5731, 0.6921, 0.8491], ["Sr", 0.0294, 0.5301, 0.718], ["O", 0.5858, 0.3417, 0.5682], ["O", 0.4343, 0.5219, 0.6248], ["O", 0.902, 0.3566, 0.9882], ["O", 0.1167, 0.1758, 0.6344], ["Sr", 0.0493, 0.9916, 0.8068], ["Hf", 0.9748, 0.2982, 0.6084], ["Hf", 0.9328, 0.8178, 0.6327], ["Hf", 0.2101, 0.2996, 0.7618], ["Hf", 0.5461, 0.3632, 0.6334], ["Hf", 0.7015, 0.6536, 0.9354], ["Hf", 0.818, 0.5569, 0.6092], ["O", 0.7618, 0.005, 0.8678], ["O", 0.8816, 0.7001, 0.9489], ["O", 0.8927, 0.1831, 0.6459], ["Hf", 0.6192, 0.6794, 0.5133], ["O", 0.2454, 0.604, 0.5696], ["O", 0.8339, 0.9408, 0.7784], ["O", 0.1484, 0.3785, 0.595], ["O", 0.776, 0.2624, 0.4936], ["O", 0.4235, 0.0294, 0.4868], ["Hf", 0.3637, 0.5571, 0.6928], ["O", 0.2173, 0.0082, 0.5505], ["O", 0.2559, 0.6344, 0.7371], ["O", 0.008, 0.0297, 0.8881], ["O", 0.006, 0.29, 0.7394], ["O", 0.1989, 0.4617, 0.672], ["Hf", 0.5408, 0.8112, 0.7099], ["Hf", 0.343, 0.9097, 0.5248], ["Hf", 0.0841, 0.0307, 0.59], ["O", 0.5757, 0.7281, 0.9694], ["O", 0.8512, 0.9242, 0.6774], ["O", 0.4464, 0.7448, 0.6633], ["Hf", 0.1135, 0.1456, 0.9169], ["O", 0.9702, 0.9575, 0.4835], ["Sr", 0.1929, 0.8324, 0.7057], ["O", 0.3143, 0.471, 0.8552], ["O", 0.3867, 0.8701, 0.9789], ["O", 0.6972, 0.044, 0.6044], ["O", 0.8409, 0.1338, 0.719], ["Sr", 0.9911, 0.4895, 0.9301], ["O", 0.2078, 0.2205, 0.7043], ["O", 0.4767, 0.2783, 0.8611], ["O", 0.6484, 0.5594, 0.8117], ["O", 0.611, 0.2167, 0.6657], ["O", 0.5928, 0.9675, 0.6852], ["O", 0.2419, 0.6711, 0.6483], ["Sr", 0.573, 0.9618, 0.9123], ["O", 0.0679, 0.1843, 0.9755], ["Sr", 0.4842, 0.044, 0.6191], ["O", 0.4485, 0.8128, 0.875], ["Sr", 0.8036, 0.0388, 0.5375], ["O", 0.2727, 0.9762, 0.8348], ["Hf", 0.8839, 0.8175, 0.7334], ["O", 0.5885, 0.5661, 0.8951], ["O", 0.0943, 0.9243, 0.6401], ["Hf", 0.2869, 0.5675, 0.7998], ["O", 0.1102, 0.6379, 0.9726], ["O", 0.755, 0.4839, 0.949], ["O", 0.4811, 0.649, 0.5485], ["O", 0.6577, 0.0688, 0.4717], ["O", 0.5038, 0.0343, 0.8337], ["Hf", 0.0014, 0.6725, 0.8179], ["Hf", 0.4152, 0.8764, 0.8117], ["O", 0.1425, 0.2221, 0.8154], ["Sr", 0.673, 0.3804, 0.8602], ["O", 0.7337, 0.5759, 0.5476], ["Hf", 0.2561, 0.3021, 0.6481], ["O", 0.7112, 0.7725, 0.8879], ["O", 0.4024, 0.8647, 0.5816], ["O", 0.0335, 0.8545, 0.9453], ["O", 0.691, 0.4686, 0.6387], ["O", 0.2589, 0.3172, 0.4874], ["O", 0.5515, 0.8544, 0.5003], ["O", 0.1749, 0.6833, 0.8322], ["Hf", 0.1311, 0.5597, 0.6157], ["O", 0.0361, 0.7916, 0.7695], ["Hf", 0.8838, 0.8979, 0.9035], ["O", 0.9623, 0.523, 0.8553], ["Sr", 0.2208, 0.8233, 0.8973], ["Sr", 0.3697, 0.4226, 0.5442], ["O", 0.6044, 0.841, 0.8066]]}, "structure_after_r2scan": {"lattice_angstrom": [[11.106, 0.0, 0.0], [0.0, 11.106, 0.0], [0.0, 0.0, 31.522]], "sites_fractional": [["Si", 0.0354, 0.0082, 0.4408], ["Ge", 0.2523, 0.2309, 0.4376], ["Si", 0.0199, 0.5158, 0.4386], ["Ge", 0.2317, 0.7262, 0.4367], ["Si", 0.558, 0.9582, 0.4658], ["Ge", 0.7318, 0.1952, 0.4429], ["Si", 0.5542, 0.5061, 0.4412], ["Ge", 0.7608, 0.7462, 0.4333], ["Si", 0.1258, 0.3691, 0.3967], ["Ge", 0.4045, 0.1055, 0.3996], ["Si", 0.131, 0.8738, 0.3936], ["Ge", 0.3887, 0.608, 0.4015], ["Si", 0.6267, 0.3526, 0.3975], ["Ge", 0.8893, 0.1119, 0.3974], ["Si", 0.6182, 0.8783, 0.3992], ["Ge", 0.8902, 0.6185, 0.3917], ["Si", 0.0008, 0.2503, 0.3526], ["Ge", 0.2556, 0.007, 0.3524], ["Si", 0.0058, 0.7534, 0.3503], ["Ge", 0.2489, 0.4976, 0.3534], ["Si", 0.4952, 0.2455, 0.3518], ["Ge", 0.745, 0.9995, 0.3534], ["Si", 0.5014, 0.747, 0.3549], ["Ge", 0.7464, 0.4933, 0.3529], ["Si", 0.1223, 0.125, 0.3083], ["Ge", 0.3778, 0.375, 0.3083], ["Si", 0.1223, 0.625, 0.3083], ["Ge", 0.3778, 0.875, 0.3083], ["Si", 0.6223, 0.125, 0.3083], ["Ge", 0.8778, 0.375, 0.3083], ["Si", 0.6223, 0.625, 0.3083], ["Ge", 0.8778, 0.875, 0.3083], ["Si", 0.0027, 0.0, 0.2642], ["Ge", 0.2472, 0.25, 0.2642], ["Si", 0.0027, 0.5, 0.2642], ["Ge", 0.2472, 0.75, 0.2642], ["Si", 0.5027, 0.0, 0.2642], ["Ge", 0.7472, 0.25, 0.2642], ["Si", 0.5027, 0.5, 0.2642], ["Ge", 0.7472, 0.75, 0.2642], ["Si", 0.1223, 0.375, 0.2202], ["Ge", 0.3778, 0.125, 0.2202], ["Si", 0.1223, 0.875, 0.2202], ["Ge", 0.3778, 0.625, 0.2202], ["Si", 0.6223, 0.375, 0.2202], ["Ge", 0.8778, 0.125, 0.2202], ["Si", 0.6223, 0.875, 0.2202], ["Ge", 0.8778, 0.625, 0.2202], ["Si", 0.0027, 0.25, 0.1762], ["Ge", 0.2472, 0.0, 0.1762], ["Si", 0.0027, 0.75, 0.1762], ["Ge", 0.2472, 0.5, 0.1762], ["Si", 0.5027, 0.25, 0.1762], ["Ge", 0.7472, 0.0, 0.1762], ["Si", 0.5027, 0.75, 0.1762], ["Ge", 0.7472, 0.5, 0.1762], ["Si", 0.1223, 0.125, 0.1321], ["Ge", 0.3778, 0.375, 0.1321], ["Si", 0.1223, 0.625, 0.1321], ["Ge", 0.3778, 0.875, 0.1321], ["Si", 0.6223, 0.125, 0.1321], ["Ge", 0.8778, 0.375, 0.1321], ["Si", 0.6223, 0.625, 0.1321], ["Ge", 0.8778, 0.875, 0.1321], ["Si", 0.0073, 0.9929, 0.0871], ["Ge", 0.251, 0.2498, 0.0868], ["Si", 0.9988, 0.5077, 0.0889], ["Ge", 0.2421, 0.7508, 0.0863], ["Si", 0.496, 0.0089, 0.0891], ["Ge", 0.7466, 0.2471, 0.0901], ["Si", 0.5021, 0.4985, 0.0859], ["Ge", 0.7486, 0.7474, 0.0868], ["Si", 0.1232, 0.3841, 0.0476], ["Ge", 0.3801, 0.129, 0.0391], ["Si", 0.1125, 0.8642, 0.0377], ["Ge", 0.3748, 0.6262, 0.0414], ["Si", 0.6218, 0.3628, 0.0437], ["Ge", 0.8764, 0.1201, 0.0478], ["Si", 0.6159, 0.8819, 0.0486], ["Ge", 0.8872, 0.6335, 0.0395], ["Si", 0.9935, 0.259, 0.011], ["Ge", 0.2675, 0.9758, 0.9975], ["Si", 0.0043, 0.7422, 0.9799], ["Ge", 0.2218, 0.5211, 0.9965], ["Si", 0.5256, 0.2322, 0.995], ["Ge", 0.7293, 0.0155, 0.0031], ["Si", 0.4831, 0.7778, 0.0046], ["Ge", 0.7822, 0.459, 0.0059], ["O", 0.4067, 0.244, 0.6115], ["O", 0.5373, 0.6187, 0.722], ["O", 0.9663, 0.9064, 0.5741], ["O", 0.0034, 0.7256, 0.6875], ["Hf", 0.3627, 0.1506, 0.8371], ["O", 0.6341, 0.6329, 0.4465], ["O", 0.2368, 0.0168, 0.9439], ["O", 0.8729, 0.3742, 0.5682], ["O", 0.4306, 0.3438, 0.686], ["O", 0.8039, 0.7135, 0.6216], ["O", 0.8842, 0.6393, 0.7667], ["Sr", 0.5215, 0.1716, 0.728], ["Hf", 0.7093, 0.5895, 0.7494], ["O", 0.2736, 0.2106, 0.8931], ["Hf", 0.0326, 0.1338, 0.6962], ["O", 0.2509, 0.7841, 0.4894], ["Hf", 0.4106, 0.68, 0.6075], ["Sr", 0.0363, 0.2808, 0.4993], ["O", 0.3497, 0.4295, 0.7587], ["Hf", 0.3652, 0.3617, 0.9044], ["O", 0.9794, 0.4589, 0.6397], ["Hf", 0.8301, 0.2659, 0.7564], ["O", 0.1265, 0.4562, 0.7882], ["O", 0.8788, 0.2962, 0.8169], ["Hf", 0.7032, 0.0035, 0.8107], ["O", 0.4733, 0.3043, 0.955], ["O", 0.3639, 0.1948, 0.7779], ["O", 0.9504, 0.4707, 0.48], ["O", 0.5725, 0.4718, 0.4925], ["O", 0.7291, 0.7617, 0.724], ["O", 0.7915, 0.7589, 0.4895], ["O", 0.42, 0.884, 0.7467], ["O", 0.0005, 0.1613, 0.5609], ["O", 0.2535, 0.4523, 0.9471], ["O", 0.0456, 0.3, 0.8944], ["O", 0.0228, 0.6548, 0.594], ["O", 0.7675, 0.4221, 0.7363], ["Hf", 0.0355, 0.3571, 0.8349], ["Sr", 0.007, 0.7451, 0.5172], ["O", 0.6166, 0.1214, 0.979], ["O", 0.0555, 0.9884, 0.7281], ["Hf", 0.7233, 0.3888, 0.5319], ["O", 0.6879, 0.1735, 0.7829], ["O", 0.9605, 0.8008, 0.8569], ["Hf", 0.7561, 0.071, 0.6605], ["O", 0.7745, 0.9479, 0.9548], ["O", 0.4281, 0.6856, 0.8102], ["O", 0.1275, 0.1196, 0.4528], ["O", 0.1124, 0.6244, 0.4542], ["Hf", 0.583, 0.6949, 0.8475], ["Sr", 0.0247, 0.5198, 0.7177], ["O", 0.5973, 0.3398, 0.5697], ["O", 0.4606, 0.5211, 0.6376], ["O", 0.9001, 0.3534, 0.9884], ["O", 0.1317, 0.1645, 0.6343], ["Sr", 0.0554, 0.9914, 0.8089], ["Hf", 0.9954, 0.2921, 0.607], ["Hf", 0.9551, 0.808, 0.6317], ["Hf", 0.2217, 0.2983, 0.7601], ["Hf", 0.5627, 0.3587, 0.635], ["Hf", 0.7017, 0.6516, 0.9349], ["Hf", 0.8376, 0.5473, 0.6072], ["O", 0.765, 0.0043, 0.8679], ["O", 0.8819, 0.7028, 0.9477], ["O", 0.9103, 0.1768, 0.6442], ["Hf", 0.6338, 0.669, 0.5137], ["O", 0.2768, 0.5853, 0.5743], ["O", 0.8447, 0.9439, 0.7799], ["O", 0.1707, 0.3697, 0.5977], ["O", 0.7822, 0.2549, 0.4933], ["O", 0.4324, 0.0167, 0.4833], ["Hf", 0.3751, 0.5305, 0.7014], ["O", 0.2295, 0.0044, 0.5481], ["O", 0.2676, 0.6333, 0.74], ["O", 0.0126, 0.026, 0.889], ["O", 0.02, 0.2798, 0.7381], ["O", 0.2126, 0.4452, 0.6764], ["Hf", 0.5552, 0.816, 0.7101], ["Hf", 0.3482, 0.9, 0.5215], ["Hf", 0.0998, 0.0231, 0.5888], ["O", 0.5745, 0.7227, 0.9693], ["O", 0.87, 0.923, 0.6733], ["O", 0.4783, 0.7948, 0.6554], ["Hf", 0.1161, 0.1424, 0.9181], ["O", 0.9762, 0.9502, 0.4821], ["Sr", 0.2085, 0.8232, 0.7065], ["O", 0.321, 0.4606, 0.8546], ["O", 0.3865, 0.8652, 0.9794], ["O", 0.7062, 0.0284, 0.6028], ["O", 0.8507, 0.1315, 0.7171], ["Sr", 0.9898, 0.4851, 0.93], ["O", 0.2207, 0.1977, 0.7058], ["O", 0.4823, 0.2708, 0.8641], ["O", 0.6575, 0.5672, 0.8079], ["O", 0.6395, 0.2164, 0.6638], ["O", 0.6103, 0.9846, 0.6918], ["O", 0.2694, 0.6593, 0.6532], ["Sr", 0.5784, 0.9677, 0.9124], ["O", 0.0667, 0.1837, 0.9758], ["Sr", 0.4974, 0.0054, 0.6183], ["O", 0.4576, 0.8172, 0.8743], ["Sr", 0.8154, 0.0253, 0.5357], ["O", 0.279, 0.9764, 0.8348], ["Hf", 0.9073, 0.8309, 0.7328], ["O", 0.5978, 0.5647, 0.8919], ["O", 0.1179, 0.9131, 0.638], ["Hf", 0.2915, 0.5674, 0.802], ["O", 0.1106, 0.6334, 0.9725], ["O", 0.7554, 0.4851, 0.9503], ["O", 0.5179, 0.6381, 0.5572], ["O", 0.6665, 0.0595, 0.4714], ["O", 0.5092, 0.037, 0.8307], ["Hf", 0.0069, 0.6736, 0.8183], ["Hf", 0.4216, 0.8781, 0.8115], ["O", 0.1582, 0.2213, 0.8147], ["Sr", 0.6705, 0.3776, 0.8505], ["O", 0.7573, 0.5669, 0.5455], ["Hf", 0.2726, 0.2868, 0.6502], ["O", 0.7154, 0.7737, 0.8881], ["O", 0.4036, 0.8468, 0.5767], ["O", 0.0373, 0.8511, 0.946], ["O", 0.711, 0.4634, 0.6371], ["O", 0.2614, 0.3038, 0.4874], ["O", 0.5602, 0.842, 0.5], ["O", 0.18, 0.6776, 0.8355], ["Hf", 0.1567, 0.5519, 0.6189], ["O", 0.0533, 0.7939, 0.7719], ["Hf", 0.8874, 0.8918, 0.905], ["O", 0.9697, 0.5189, 0.8543], ["Sr", 0.2298, 0.8215, 0.8996], ["Sr", 0.3751, 0.3957, 0.5449], ["O", 0.6127, 0.8427, 0.8047]]}, "definitions": "The barrier for holes is the channel's valence edge less the insulator's, and that for electrons is the insulator's conduction edge less the channel's. By our own rule, the glass's valence edge passes over one filled level for every 20 anions, which in oxides usually puts it 0.2 to 0.7 eV under the highest, and with nitrogen can put it further. Its conduction edge passes over up to as many empty levels that are spread over fewer than ten atoms.", "run_times": ["r²SCAN and HSE06 on the channel's crystal in our DFT code (8 atoms): 40 s on 16 vCPUs (AMD EPYC).", "melt, quench and vibrations of the glass with PET-MAD, 6 runs (100 atoms): 2,120 to 2,501 s each on 4 vCPUs (AMD EPYC).", "r²SCAN relaxation of the glass in our DFT code, 6 runs (100 atoms): 233 to 700 s each on 16 vCPUs (AMD EPYC, Intel Xeon).", "levels of the glass in our DFT code, once with HSE06 and twice with dielectric-dependent PBE0, 6 runs (100 atoms): 541 to 2,048 s each on 16 vCPUs (AMD EPYC, Intel Xeon).", "melt and quench of the insulator on the channel with PET-MAD, 10 runs (220 atoms): 508 to 1,295 s each on 16 vCPUs (AMD EPYC, Intel Xeon).", "r²SCAN relaxation of the stack in our DFT code, 10 runs (220 atoms): 274 to 540 s each on 16 vCPUs (AMD EPYC, Intel Xeon)."]}